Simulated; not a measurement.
{"formula": "HfZrCo2", "space_group": "Fm-3m", "property": "magnetic moments under pressure", "method": {"name": "r²SCAN, from cells of slightly less and more volume with the shape and atoms relaxed, at 0 K", "program": "dft", "known_error": "In our tests of r²SCAN on three strongly magnetic metals, the net moment's fall with pressure was within 12% of the measured one in two of them, but three times too small in YFe₂, and in 29 crystals whose d ln m/d ln V was 1 or more, another meta-GGA found no magnetic order in half, and typically differed by a factor of two in the rest."}, "notes": ["The values leave out spin–orbit coupling.", "The remaining notes are on the crystal's structure and ground state.", "r²SCAN puts the magnetic metals Cr, Fe and Co too low in energy beside many of their compounds, so one that has been made can seem unstable, most of all where that element is among its competing phases.", "r²SCAN can give a metal moments that are too large, or that the real one lacks, and can choose the wrong order."], "structure": {"cell": {"a": 6.378}, "sites": [["Hf", "4a", 0, 0, 0], ["Zr", "4b", 0.5, 0.5, 0.5], ["Co", "8c", 0.25, 0.25, 0.25]], "relaxed_in": "r²SCAN", "starting_structure": "a calculated one from the Materials Project"}, "values": {"log_moment_slope_with_log_volume": 1.64, "hydrostatic_bulk_modulus_GPa": 141}, "ground_state": {"method": "r²SCAN", "program": "dft", "energy_above_hull_meV_per_atom": 3, "magnetic_order": "ferromagnetic"}, "notes_on_the_results": {"notes": ["With 2% less and more volume (steps of 0.02 in ln V), and the shape and atoms relaxed, in the same magnetic order, the pressure changes by +2.94 and −2.71 GPa, which is a bulk modulus of 141 GPa.", "The integral of the spin density's size, which is 0.99 μB per atom, changes by −3.26% when squeezed and by +3.30% when stretched, so d ln m/d ln V is 1.64. The net moment changes by −0.004 and +0.001 μB per formula unit."]}, "run_times": {"this_property": ["r²SCAN relaxation in a fixed cell, 3 runs (4 atoms, 15×15×15 k-mesh, spin-polarised, 1 step): 10 to 11 s each on 16 vCPUs (AMD EPYC), summing to 32 s."]}}